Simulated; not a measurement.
{"formula": "Rb3CrF7", "space_group": "P4/mbm", "property": "surface energy and band edges", "of": {"face": "(1 0 1)", "terminations": ["half a plane of F, with half a plane of F at 0.80 Å, F at 1.05 Å, RbCr (out of RbCrF) at 1.57 Å and F at 2.10 Å beneath it as cut", "F (out of RbCrF), with half a plane of F at 0.79 Å, Rb at 0.90 Å, Rb at 1.46 Å, half a plane of F at 1.59 Å and F at 1.84 Å beneath it as cut"]}, "method": {"name": "r²SCAN+U (U = 1 eV on Cr) on a slab", "program": "dft"}, "notes": ["The cut isn't flat, but goes round some atoms.", "The cut breaks 27.5 Rb–F (2.78 to 3.01 Å) bonds per nm², for the two new faces together.", "The slab's two sides differ, so its energy and stress are their means, and any pair of numbers is in the order of the terminations.", "The slab is bare and stoichiometric. A learned potential (PET-OMat) chose its cut and starting positions, from which r²SCAN+U relaxed it, with its middle held.", "The remaining notes are on the crystal's structure and ground state.", "In our tests on five chlorides and bromides, the gap in r²SCAN with a U was up to 1.5 eV too narrow. We have tested no fluoride, whose gap may be several eV too narrow.", "r²SCAN+U can choose the wrong magnetic order, or give one to a crystal that really has none."], "caution": "Some of these results are doubtful; see the notes after them.", "values": {"mean_surface_energy_J_per_m2": null, "ionisation_energy_eV": null, "electron_affinity_eV": null}, "structure": {"cell": {"a": 8.054, "c": 5.835}, "sites": [["Rb", "2a", 0, 0, 0], ["Rb", "4h", 0.1909, 0.6909, 0.5], ["Cr", "2d", 0, 0.5, 0], ["F", "2b", 0, 0, 0.5], ["F", "4g", 0.1632, 0.6632, 0], ["F", "8k", 0.3891, 0.8891, 0.2222]], "relaxed_in": "r²SCAN+U (U = 1 eV on Cr)", "starting_structure": "a measured one from the Crystallography Open Database", "slab": {"atoms": 66, "thickness_A": 14.2, "surface_cell": {"a": 8.05, "b": 9.95, "gamma": 90.0}}}, "ground_state": {"method": "r²SCAN+U", "program": "dft", "energy_above_hull_meV_per_atom": 2, "magnetic_order": "antiferromagnetic", "kind_of_order_is_decided_in_this_method": false}, "notes_on_the_results": {"notes": ["More than 3.5 Å below the face, neighbouring atoms move 0.5 Å against each other as the slab relaxes, so it may no longer be a piece of this crystal. So its figures are unreliable, and none is given as a value.", "In the slab, the orbitals that have a U started from the crystal's own filling. The free atoms were slightly shaken. Some or all of the outer Cr ions ended in another filling than the crystal's. The outer ions' other fillings weren't searched, and one may lie lower.", "The remaining notes are on the crystal's structure and ground state.", "The magnetic order is undecided, since the lowest states are too close to rank with confidence."], "on_the_method": {"known_error": "None applies, since it gives no value."}}, "run_times": {"this_property": ["The learned potential PET-OMat, first guess at the structure, which DFT may not use (22 atoms): 10 s on 4 vCPUs (AMD EPYC).", "The learned potential PET-OMat, screening and relaxations of candidate slabs, 4 runs: from 4.3 min (at most 96 atoms, 1 face) to 15 min (at most 96 atoms, 10 faces) on 16 vCPUs (AMD EPYC), summing to 30 min.", "r²SCAN+U relaxation in a fixed cell, 10 runs (spin-polarised): from 30 s (22 atoms, 40 k-points, 5 steps) to 5.7 min (66 atoms, 4 k-points, cell with vacuum, 10 steps) on 16 vCPUs (AMD EPYC), summing to 20 min.", "r²SCAN+U single point, 2 runs (22 atoms, spin-polarised): 22 s (36 k-points) and 28 s (40 k-points) on 4 vCPUs (AMD EPYC).", "r²SCAN+U single point, 13 runs (spin-polarised): from 13 s (22 atoms, 54 k-points) to 12 min (110 atoms, 9 k-points, cell with vacuum) on 16 vCPUs, summing to 25 min.", "r²SCAN+U single point (110 atoms, 42 k-points, spin-polarised, cell with vacuum): 22 min on 32 vCPUs (AMD EPYC).", "r²SCAN+U single point with band energies, 2 runs (66 atoms, spin-polarised, cell with vacuum): 3.7 min (15 k-points, bands at 22 k-points) and 4.5 min (20 k-points, bands at 29 k-points) on 16 vCPUs (AMD EPYC).", "r²SCAN+U single point with band energies (22 atoms, 36 k-points, bands at 1 k-point, spin-polarised): 24 s on 4 vCPUs (AMD EPYC).", "HSE06 single point with band energies (22 atoms, 36 k-points, bands at 1 k-point, spin-polarised): 39 s on 16 vCPUs (AMD EPYC).", "HSE06 single point, 2 runs (44 atoms, 6 k-points, spin-polarised, cell with vacuum): 84 min to 2.3 h each on 16 vCPUs (AMD EPYC).", "Together these used 93 vCPU-hours.", "These runs were for 3 cuts of its faces together."]}}